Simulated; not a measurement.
{"formula": "Mn2CoGa", "space_group": "Imm2", "property": "shifts of the vibrations at Γ with pressure", "method": {"name": "harmonic modes at Γ, from force constants by displacements in r²SCAN, in cells with 2% less and more volume, with the shape and atoms relaxed, in the same magnetic order", "program": "The DFT code, with our own scripts for the modes and their slopes", "known_error": "In our only test on a metal, Sb, the slope was nearly twice the measured one, while in 14 insulators without moments, half of 62 measured slopes, all under 10 cm⁻¹ per GPa, were met within 0.4."}, "notes": ["A Grüneisen parameter is −d ln ν/d ln V, and a slope is that times the frequency over the bulk modulus, both at zero pressure and 0 K.", "In our tests, two codes' Grüneisen parameters differed by up to 0.15 for lines above 170 cm⁻¹, and mostly by up to 0.4 for those from 90 to 150, and none under 90 was compared. For a line near 90 cm⁻¹ that pressure softens fast, they were −5.9 and −4.4.", "The k-points can move a metal's low modes far: in our tests a denser mesh raised one by half in one metal, and made a large imaginary one real in another.", "The remaining notes are on the crystal's structure and ground state.", "r²SCAN puts the magnetic metals Cr, Fe and Co too low in energy beside many of their compounds, so one that has been made can seem unstable, most of all where that element is among its competing phases.", "r²SCAN can give a metal moments that are too large, or that the real one lacks, and can choose the wrong order.", "r²SCAN's large moments on Mn made several metals' volumes over 5% too large in our tests."], "caution": "Some of these results are doubtful; see the notes after them.", "values": {"highest_mode_slope_cm-1_per_GPa": 4.1, "highest_mode_gruneisen_parameter": 1.7, "least_gruneisen_parameter_of_modes_from_50_cm-1": 1.29, "modes": [{"frequency_cm-1": 130, "symmetry": "B2", "allowed_in": "Raman and infrared", "gruneisen_parameter": 1.7, "slope_cm-1_per_GPa": 1.9, "kinetic_energy_and_motion": "Ga 38%, Mn 31%, Co 31%"}, {"frequency_cm-1": 179, "symmetry": "A1", "allowed_in": "Raman and infrared", "gruneisen_parameter": 1.45, "slope_cm-1_per_GPa": 2.2, "kinetic_energy_and_motion": "Ga 54%, Mn 38%"}, {"frequency_cm-1": 193, "symmetry": "B1", "allowed_in": "Raman and infrared", "gruneisen_parameter": 1.29, "slope_cm-1_per_GPa": 2.2, "kinetic_energy_and_motion": "Mn 43%, Ga 38%, Co 19%"}, {"frequency_cm-1": 218, "symmetry": "A1", "allowed_in": "Raman and infrared", "gruneisen_parameter": 1.35, "slope_cm-1_per_GPa": 2.6, "kinetic_energy_and_motion": "Co 50%, Mn 48%"}, {"frequency_cm-1": 228, "symmetry": "B1", "allowed_in": "Raman and infrared", "gruneisen_parameter": 1.5, "slope_cm-1_per_GPa": 3.0, "kinetic_energy_and_motion": "Co 53%, Mn 45%"}, {"frequency_cm-1": 232, "symmetry": "B1", "allowed_in": "Raman and infrared", "gruneisen_parameter": 1.59, "slope_cm-1_per_GPa": 3.2, "kinetic_energy_and_motion": "Mn 66%, Ga 30%"}, {"frequency_cm-1": 243, "symmetry": "B2", "allowed_in": "Raman and infrared", "gruneisen_parameter": 1.83, "slope_cm-1_per_GPa": 3.9, "kinetic_energy_and_motion": "Mn 54%, Co 45%"}, {"frequency_cm-1": 274, "symmetry": "B2", "allowed_in": "Raman and infrared", "gruneisen_parameter": 1.55, "slope_cm-1_per_GPa": 3.7, "kinetic_energy_and_motion": "Mn 68%, Ga 32%"}, {"frequency_cm-1": 277, "symmetry": "A1", "allowed_in": "Raman and infrared", "gruneisen_parameter": 1.7, "slope_cm-1_per_GPa": 4.1, "kinetic_energy_and_motion": "Mn 69%, Co 17%"}], "bulk_modulus_GPa": 115, "percent_change_of_axes_for_1_percent_of_volume": {"a": 0.26, "b": 0.36, "c": 0.38}}, "structure": {"cell": {"a": 3.13, "b": 4.135, "c": 8.097}, "sites": [["Mn", "2a", 0, 0, 0], ["Mn", "2b", 0, 0.5, 0.2464], ["Co", "2a", 0, 0, 0.5007], ["Ga", "2b", 0, 0.5, 0.759]], "relaxed_in": "r²SCAN", "starting_structure": "a calculated one from the Materials Project"}, "ground_state": {"method": "r²SCAN", "program": "dft", "energy_above_hull_meV_per_atom": 40, "magnetic_order": "antiferromagnetic", "kind_of_order_is_decided_in_this_method": false}, "notes_on_the_results": {"notes": ["If it's really a metal, free electrons largely hide the infrared lines.", "A separate calculation of its harmonic spectrum, by frozen waves, found no imaginary mode at its own wavevectors.", "The remaining notes are on the crystal's structure and ground state.", "The crystal's relaxation began in space group F-43m with 4 atoms in the primitive cell, and didn't keep that symmetry.", "The crystal lies 40 meV per atom above another structure of this formula, one from our own calculations in space group Cmcm.", "The magnetic order is undecided, since the order that was lowest in rougher runs has no final run on this structure.", "The pattern of the opposed spins is in doubt, since the order that was lowest in rougher runs seems to lack a change of structure by which the ground state gained.", "Against the structure on which the magnetic orders were first compared, the lowest one's relaxation strains the crystal by up to 35.4% and shifts atoms by up to 0.05 Å."]}, "run_times": {"this_property": ["r²SCAN relaxation in a fixed cell, 8 runs (8 atoms, 768 k-points, spin-polarised): from 25 s (2 steps) to 1.9 min (4 steps) on 16 vCPUs, summing to 6.5 min.", "r²SCAN finite-difference Γ-point phonons with their ground state, 3 runs (8 atoms, 768 k-points, spin-polarised): 15 to 18 min each on 16 vCPUs (AMD EPYC), summing to 50 min.", "Together these used 15 vCPU-hours."]}}